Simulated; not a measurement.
{"property": "capture of carriers at a defect's level", "host": "4H-SiC", "formula": "SiC", "space_group": "P6_3mc", "defect": "F on a site of C next to Sc on a site of Si", "symbol": "F_C–Sc_Si", "level": "(+1/0)", "lies_on": "the hexagonal site of C and the quasi-cubic site of Si", "method": "Every value is calculated by DFT, and not measured, in our plane-wave PAW DFT code. Each is under its method's name: the screened hybrid HSE06; DD-r²SCAN, which is r²SCAN with a share of 1/ε∞ = 0.151 of unscreened exact exchange; the middle-range hybrid HISS; or plain r²SCAN, whose gap is too narrow. The cell has 160 sites, on r²SCAN's lattice, with a shifted 2×2×2 k-mesh and smooth cutoffs centred on 510 eV (HSE06 and HISS) and 570 eV (DD-r²SCAN and r²SCAN). Each charge's start came from a search of many sites, shapes and spins in r²SCAN and HSE06, on an earlier build. HSE06 relaxed those starts. To find two states that a downhill path joins, one charge's structure is then given the other charge and relaxed. Each method relaxed both states at those spins, and followed each along the line through the minima, with closed shells kept unpolarised. Lower electronic states were searched for at both minima's structures, and not at the other points. The points take a looser SCF tolerance than the default, which moved a test's energy by under 0.2 meV. Where the carrier leaves its orbital on the defect, the difference of the two curves is extended as a straight line. Levels have Kumagai and Oba's correction (Phys. Rev. B 89, 195205), and count from that method's own band edges. The ions beyond the cell are added, as a second vibration that a point charge displaces, to the relaxation energies, Huang–Rhys factors, light, barriers and cross-sections. Cross-sections follow Alkauskas, Yan and Van de Walle (Phys. Rev. B 90, 075202), on each method's anharmonic curves. All take HSE06's electron–phonon coupling with the bands within 26 meV of the edge, uncorrected for the cell's charge, and a point charge's Sommerfeld factor at HSE06's harmonic mean mass. That analysis is by our own code. There is no spin–orbit coupling, dispersion term, vibrational entropy or narrowing of the gap by vibrations.", "lab_check": {"result": "This kind missed most of the marks that were set before it was compared with measurements. Only its levels passed. The figures are HSE06's, mostly for Si, Ge and GaN, and no gate oxide or silicon nitride was checked.", "levels": "Passed in HSE06 and DD-r²SCAN, and missed in the other two. 55 of 57 were found, and missed by 0.13 eV on average (10% of the gap), and by up to 0.67. DD-r²SCAN's missed by 0.13, HISS's by 0.18 and r²SCAN's by 0.28. Differences within a host missed by 0.14 eV, which is 90% of their mean size, though those over 0.2 eV had the right sign in 93% of pairs. The only three in oxides (Ga₂O₃ and ZnO) were all about 0.4 eV too shallow (34 to 71% of their depth). HSE06's gaps of GaN and AlN are 8% too narrow, and the other hybrids' 5 to 16% too wide. Oxides' gaps may be further off.", "relaxation_energies": "Missed. 20 were too large by 0.17 eV on average (53% of the measured mean), as an offset and not a factor, and the other hybrids' were larger still. In GaN about 0.07 eV of that comes from how the measured ones are defined. Changes within a host were good to 28%, and those over 0.1 eV had the right sign in 96% of pairs. Ten phonon energies were 37% too low, largely as they leave out the ions beyond the cell.", "light": "Missed. All 16 energies were too low, by 0.45 eV on average (17%; DD-r²SCAN's missed by 12% and HISS's by 11%) and by up to 1.3 in ZnO, though changes over 0.2 eV within a host all had the right sign. Ten widths in GaN were within 11% on average, but their order was unreliable.", "cross_sections": "Missed badly. 30 of 44 got a value. The 16 that release under three times their relaxation energy were off by a median factor of 10, and by up to 10⁵. The other 14 were off by a median factor of about 6,000, and by up to 10¹⁰ or more, nearly all too low, as were all 7 at attractive centres.", "barriers": "Missed. The cross-sections' own had a value for only 11, which missed by 0.02 eV on average, or as much as their size. Of the 16 classical barriers on the curves, 8 were under 0.1 eV, and the rest were 0.12 to 2.3 eV. So a high barrier or a small cross-section here doesn't show that the real capture is slow."}, "known_error": "A random sample, of 69 levels of 25 defects, was repeated in HSE06 in a cell about twice as large, at one k-point. In gaps over 2 eV the levels moved by 0.3% of the gap on average, the relaxation energies by 1.5% of their mean and the barriers by 5% of theirs. In narrower gaps those were 1.3%, 7% and 27%, the last mostly in a few cases. Cross-sections typically moved under twofold, but at worst by over 10⁵ (in Ge). By the later, fuller set of those repeats, about one in nine distances between the minima, and one in seven Huang–Rhys factors, moved by 10% or more. Searching 26 crossings in all coordinates changed their barriers by about 20% of their mean, and lowered 5 by over 0.1 eV. In a small cell, VASP's HSE06 repeated 172 sums of the two relaxation energies to 0.3% of their mean in the wider gaps, and to 0.5% in the narrower. In one more it ended in another electronic state, and was 55% higher. A barrier that rests on an extended curve is rough. Searching 61 defects again, with three times the random moves, found a lower state at 7 of their 183 stable charges (4%).", "definitions": "Q is the mass-weighted distance along the straight line from the higher charge's minimum (x = 0) to the lower's (x = 1). A charge's relaxation energy is its energy at the other's structure above its own minimum. Its phonon energy is from the cell's curvature along Q about that minimum, and its Huang–Rhys factor counts the phonons in its relaxation. A barrier on the curves is the least classical energy at which the two states meet, with the carrier at its band's edge. Tunnelling or a crossing off the line can make a real activation energy far lower, and a repulsive centre's field adds to it. Marcus's is (released − λ)²/4λ, for the mean relaxation energy λ, where the two are within twofold. A capture is inverted if it releases more than the final charge's relaxation energy. Light's energies are vertical ones, between the level and that band's edge. They're given where they lie in the gap and both charges keep the carrier on the defect, and don't show that it glows. A width is at half height, for a Gaussian. It takes one vibration along the line for all those in the cell, and so is narrower than they would give wherever soft and stiff ones both take part. A cross-section is for direct capture by many phonons alone, into one final structure, and is the coefficient over √(3kT/m), with the density-of-states mass. It leaves out capture through excited or hydrogen-like states, other vibrations, Auger capture and light, so a real one can be far larger. The carrier is taken to be in its band, though many oxides trap holes by themselves. A host's atom between the sites, with an empty site beside it, has sometimes just swung aside by about 1 Å, with its bonds whole. A small v is a vacancy.", "notes_with_values_in_HSE06_unless_they_name_another_method": ["Some of these results are doubtful; see the notes after them."], "band_gap_eV": {"HSE06": 3.14, "DD-r²SCAN": 3.5, "HISS": 3.68, "r²SCAN": 2.61}, "level_above_valence_band_eV": {"HSE06": 1.73, "DD-r²SCAN": 1.92, "HISS": 2.08, "r²SCAN": 1.39}, "distance_between_the_minima_u½Å": {"HSE06": 1.65, "DD-r²SCAN": 1.6, "HISS": 1.61, "r²SCAN": 1.61}, "longest_move_of_an_atom_Å": {"HSE06": 0.26, "DD-r²SCAN": 0.25, "HISS": 0.24, "r²SCAN": 0.25}, "part_of_each_relaxation_energy_from_ions_beyond_the_cell_eV": 0.09, "states": [{"charge": 1, "net_spin_μB": 1, "structure_in_HSE06": "One F lies 0.66 Å from a 4-fold site of C, with 2 Si at 1.88 to 1.89 Å and 1 Sc at 2.12 Å. One Sc lies on a 4-fold site of Si, with 4 C at 2.08 to 2.94 Å and 1 F at 2.12 Å. Those two atoms are 2.12 Å apart.", "relaxation_energy_eV": {"HSE06": 0.69, "DD-r²SCAN": 0.7, "HISS": 0.75, "r²SCAN": 0.65}, "phonon_energy_meV": {"HSE06": 40, "DD-r²SCAN": 42, "HISS": 44, "r²SCAN": 40}, "Huang_Rhys_factor": {"HSE06": 16.0, "DD-r²SCAN": 15.0, "HISS": 16.0, "r²SCAN": 15.0}}, {"charge": 0, "net_spin_μB": 0, "structure_in_HSE06": "One F lies 0.87 Å from a 4-fold site of C, with 2 Si at 1.82 to 1.84 Å and 1 Sc at 2.14 Å. One Sc lies 0.35 Å from a 4-fold site of Si, with 4 C at 2.10 to 2.91 Å and 1 F at 2.14 Å. Those two atoms are 2.14 Å apart.", "relaxation_energy_eV": {"HSE06": 0.6, "DD-r²SCAN": 0.62, "HISS": 0.68, "r²SCAN": 0.56}, "phonon_energy_meV": {"HSE06": 45, "DD-r²SCAN": 46, "HISS": 48, "r²SCAN": 44}, "Huang_Rhys_factor": {"HSE06": 12.0, "DD-r²SCAN": 12.0, "HISS": 13.0, "r²SCAN": 11.0}}], "electron_capture": {"reaction": "F_C–Sc_Si(+1) + e⁻ → F_C–Sc_Si(0)", "centre": "attractive", "energy_released_eV": {"HSE06": 1.41, "DD-r²SCAN": 1.58, "HISS": 1.6, "r²SCAN": 1.22}, "barrier_on_the_curves_eV": {"HSE06": "not found, as the level stops moving", "DD-r²SCAN": "not found, as the level stops moving", "HISS": "not found, as the level stops moving"}, "Marcus's_barrier_eV": {"HSE06": 0.23, "DD-r²SCAN": 0.32, "HISS": 0.27, "r²SCAN": 0.15}, "emitted_light_eV": {"HSE06": 0.81, "DD-r²SCAN": 0.97, "HISS": 0.92, "r²SCAN": 0.65}, "its_width_at_0_K_eV": {"HSE06": 0.37, "DD-r²SCAN": 0.39, "HISS": 0.4, "r²SCAN": 0.36}, "absorbed_light_that_frees_the_carrier_eV": {"HSE06": 2.1, "DD-r²SCAN": 2.29, "HISS": 2.35, "r²SCAN": 1.87}, "doubts_on_the_cross_section": "An attractive centre often captures much faster through its hydrogen-like states.", "direct_multiphonon_cross_section_at_300_K_cm²": {"r²SCAN": 9.1e-16}, "in_HSE06": {"coupling_eV_per_u½Å": 0.063, "coupling_taken_at": "F_C–Sc_Si(0)", "Sommerfeld_factor_at_300_K": 9.5}}, "hole_capture": {"reaction": "F_C–Sc_Si(0) + h⁺ → F_C–Sc_Si(+1)", "centre": "neutral", "energy_released_eV": {"HSE06": 1.73, "DD-r²SCAN": 1.92, "HISS": 2.08, "r²SCAN": 1.39}, "barrier_rests_on_an_extended_curve_in": "r²SCAN", "Marcus's_barrier_eV": {"HSE06": 0.45, "DD-r²SCAN": 0.6, "HISS": 0.66, "r²SCAN": 0.25}, "emitted_light_eV": {"HSE06": 1.04, "DD-r²SCAN": 1.22, "HISS": 1.33, "r²SCAN": 0.74}, "its_width_at_0_K_eV": {"HSE06": 0.46, "DD-r²SCAN": 0.47, "HISS": 0.49, "r²SCAN": 0.44}, "absorbed_light_that_frees_the_carrier_eV": {"HSE06": 2.33, "DD-r²SCAN": 2.54, "HISS": 2.76, "r²SCAN": 1.95}, "doubts_on_the_cross_section": "With the coupling at F_C–Sc_Si(0) instead, HSE06 gives 1.3e-20 cm².", "direct_multiphonon_cross_section_at_300_K_cm²": {"HSE06": 9.6e-22, "DD-r²SCAN": 8.2e-23, "HISS": 2.6e-23, "r²SCAN": 2.9e-20}, "its_range_among_the_hybrids_in_decades": 1.6, "in_HSE06": {"coupling_eV_per_u½Å": 0.0005, "coupling_taken_at": "F_C–Sc_Si(+1)", "Sommerfeld_factor_at_300_K": 1.0, "coefficient_at_300_K_cm³_per_s": 8.8e-15, "cross_section_cm²": {"150 K": 5e-22, "450 K": 2.4e-21}, "its_activation_energy_near_300_K_eV": 0.05}}, "agreement_between_methods": {"the_level_lies": {"in the gap's upper half": "HSE06, DD-r²SCAN, HISS and r²SCAN"}, "the_electron's_capture_is": {"inverted": "HSE06, DD-r²SCAN, HISS and r²SCAN"}, "the_hole's_capture_is": {"inverted": "HSE06, DD-r²SCAN, HISS and r²SCAN"}, "range_of_λ_among_the_hybrids_as_percent_of_its_mean": 10}, "atoms_in_HSE06": {"orbital_that_takes_the_carrier": "By Löwdin's projections at x = 0.5 and one k-point, which can make like atoms differ, it has 48% on Si3 (mostly p), 12% on Sc1 (mostly d) and 6% on C4 (mostly p), and 7% on the half of the atoms that is furthest from the defect.", "bonds_and_near_distances_that_change_most_Å_from_+1_to_0": ["Si1–F1 1.878 → 1.816", "C3–Sc1 2.195 → 2.254", "Si3–C5 1.856 → 1.912", "Si2–F1 1.889 → 1.835", "Si3–C6 1.856 → 1.909", "Si3–C4 1.852 → 1.900"], "columns": "atom | place at x = 0, in Å from the defect's middle | move to x = 1, in Å | moments at x = 0 and 1, in μB | Bader charges likewise", "nearest_atoms": ["F1 | 0.92 0.53 0.03 | 0.03 0.01 0.26 | 0.07 0.00 | -0.97 -1.00", "Sc1 | -0.92 -0.53 -0.03 | 0.03 0.02 -0.07 | 0.11 0.00 | 1.81 1.78", "Si1 | 2.31 -0.69 0.34 | -0.02 0.01 0.00 | 0.01 0.00 | 2.90 2.90", "Si2 | 0.55 2.35 0.34 | -0.01 -0.03 -0.01 | 0.01 0.00 | 2.89 2.89", "C1 | -1.04 -2.55 -0.50 | 0.00 0.00 -0.01 | 0.00 0.00 | -2.74 -2.75", "C2 | -2.74 0.38 -0.50 | 0.00 0.00 -0.01 | 0.00 0.00 | -2.74 -2.75", "C3 | -1.01 -0.58 2.16 | 0.01 0.01 -0.01 | 0.01 0.00 | -2.74 -2.75", "Si3 | 0.46 0.27 -2.58 | -0.01 0.00 0.18 | 0.38 0.00 | 2.20 1.68", "C4 | -1.10 -0.63 -2.97 | -0.01 0.00 -0.03 | 0.07 0.00 | -2.85 -2.86", "C5 | 2.05 -0.60 -2.97 | -0.01 0.00 -0.01 | 0.04 0.00 | -2.86 -2.87", "C6 | 0.50 2.08 -2.98 | 0.00 0.00 -0.02 | 0.04 0.00 | -2.86 -2.87"]}, "curves_in_HSE06": {"columns": "x | Q in u½Å | the cell's energy in eV above its own minimum, of F_C–Sc_Si(+1) | of F_C–Sc_Si(0). Brackets mark a point that the curve leaves out, as one charge's electrons are changing their state there or before it, and a dash one that wasn't obtained.", "points": ["-3.07 | -5.07 | 2.721 | –", "-2.35 | -3.89 | 1.478 | (2.635)", "-1.19 | -1.97 | 0.478 | 1.545", "-0.50 | -0.82 | 0.114 | 0.967", "0.00 | 0.00 | 0.000 | 0.513", "0.25 | 0.41 | 0.034 | 0.311", "0.50 | 0.83 | 0.143 | 0.147", "0.75 | 1.24 | 0.331 | 0.039", "1.00 | 1.65 | 0.603 | 0.000", "1.48 | 2.44 | 1.369 | 0.163", "1.91 | 3.15 | 2.320 | 0.620", "2.34 | 3.86 | (3.356) | 1.415", "2.78 | 4.59 | – | 2.613"]}, "host_crystal": {"primitive_cell_Å": ["3.0779 0.0000 0.0000", "-1.5390 2.6655 0.0000", "0.0000 0.0000 10.0772"], "supercell_matrix": [[0, 4, 0], [2, -1, -1], [-5, -2, 0]], "nearest_image_Å": 12.3, "means_over_directions_in_r²SCAN": {"optical_permittivity": 6.64, "static_permittivity": 10.0, "mean_longitudinal_optical_phonon_meV": 121}, "masses_of_one_band_and_valley_in_HSE06": {"electron": {"density_of_states": 0.35, "harmonic_mean": 0.34}, "hole": {"density_of_states": 1.6, "harmonic_mean": 0.68}}}, "notes_on_the_results": {"notes_with_values_in_HSE06_unless_they_name_another_method": ["This F_C–Sc_Si(0) lies 0.13 eV above the lowest that was found at that charge, which lies on the hexagonal site of Si and the quasi-cubic site of C. The level between the two charges' lowest states, which needs a change of site, is at 1.60 eV from the valence band's edge.", "In HSE06, DD-r²SCAN and HISS the level stops moving along the line before it reaches the conduction band. An excited state, which an extended curve may follow, or other motions could still take it there, so this doesn't show that electrons are captured slowly."]}, "run_times": ["HSE06 relaxation and search for lower electronic states in our DFT code, 4 runs (160 atoms): 25 to 58 s each on one H100.", "HSE06 in our DFT code: both charges' relaxations, the points of both curves, and the searches for lower electronic states (160 atoms): 209 s on one H100.", "HSE06 relaxation of the perfect supercell, and band edges in the primitive cell, in our DFT code (160 atoms): 17 s on one H200.", "HSE06 electron–phonon couplings with the band edges in our DFT code (160 atoms): 151 s on one H100.", "DD-r²SCAN in our DFT code: both charges' relaxations, the points of both curves, and the searches for lower electronic states (160 atoms): 384 s on one H100.", "DD-r²SCAN relaxation of the perfect supercell, and band edges in the primitive cell, in our DFT code (160 atoms): 17 s on one H200.", "HISS in our DFT code: both charges' relaxations, the points of both curves, and the searches for lower electronic states (160 atoms): 277 s on one H100.", "HISS relaxation of the perfect supercell, and band edges in the primitive cell, in our DFT code (160 atoms): 24 s on one H200.", "r²SCAN in our DFT code: both charges' relaxations, the points of both curves, and the searches for lower electronic states (160 atoms): 1,601 s on 32 vCPUs (AMD EPYC 9755).", "r²SCAN relaxation of the perfect supercell, and band edges in the primitive cell, in our DFT code (160 atoms): 28 s on 32 vCPUs (AMD EPYC)."]}